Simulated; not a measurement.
{"formula": "Na2CuH3", "space_group": "Cmce", "property": "point defect", "of": {"defect": "interstitial Na"}, "method": {"name": "HSE06 supercell at one k-point, with the atoms held where r²SCAN left them after a search in PBEsol, and corrected for its size", "program": "VASP 6.6.1, with our DFT code for the band gap and the permittivities, and pydefect 0.10.1 for the correction"}, "notes": ["Charges from +1 to −1 were calculated, in a supercell of 96 atoms whose images lie 10.1 Å apart. There, at one mean-value k-point, away from Γ, VASP relaxed seven defect structures with PBEsol, and then, with r²SCAN, the best at each charge that the defect held. A relaxation stops, often at its first step in the second functional, once it is predicted to gain under 4 meV more in the first or 8 meV in the second, and that gain is counted. One that runs out of steps may have up to 50 meV left. The size correction (after Kumagai and Oba) uses a static permittivity of 9.9 to 12.4 by axis.", "Only its likeliest places were calculated, so a lower one may have been missed. Only the nearest neighbours are listed, so longer bonds may be left out.", "The remaining notes are on the crystal's structure and ground state.", "The gap in r²SCAN is typically 20 to 30% too narrow, by our tests."], "caution": "Some of these results are doubtful; see the notes after them.", "values": {"host_band_gap_eV": 3.65, "stable_charges": null, "transition_levels": null}, "structure": {"cell": {"a": 5.058, "b": 9.865, "c": 11.423}, "sites": [["Na", "8f", 0, 0.0472, 0.1527], ["Na", "8f", 0, 0.1508, 0.5708], ["Cu", "8f", 0, 0.2462, 0.3298], ["H", "8e", 0.25, 0.303, 0.25], ["H", "8f", 0, 0.0868, 0.366], ["H", "8f", 0, 0.1553, 0.9456]], "relaxed_in": "r²SCAN", "starting_structure": "a guess, made by putting other elements into another crystal's structure, and relaxing or resizing it with learned potentials"}, "ground_state": {"method": "r²SCAN", "program": "our DFT code", "energy_above_hull_meV_per_atom": 0, "magnetic_order": "none"}, "notes_on_the_results": {"notes": ["VASP then ran HSE06 on three of the defect's structures and on the perfect cell, with the atoms held. Those are the states that were stable in r²SCAN or might become so, and the hybrid hasn't tested any other charge. The valence-band top is the perfect cell's highest level, moved by r²SCAN's step from its k-point to the true top, and the gap of 3.6 eV is HSE06's by our DFT code.", "The study in r²SCAN has these doubts. At a charge of 0 the electron is loosely trapped. In our tests such ones came out up to 1.1 eV deeper than in HSE06, so that charge's energy and levels aren't settled. A charge more negative than 0 would be unusual for this defect, and isn't counted. That charge may be the lowest in mid-gap, so the energy there isn't settled. Whether a charge more negative than 0 is stable isn't known, since that turns on an energy that this method can't give. The hybrid ran only on its structures, so a level beside a charge of −1 isn't settled here either.", "As the Fermi level rises through the gap, the defect's charge seems to go from +1 to −1. (+1/−1) isn't settled: at a charge of 0, the study in r²SCAN, with self-interaction taken out, traps its electron, and the hybrid binds it less than that study does, and by under 0.6 eV if at all, on a structure from that study. Whatever that state's energy, the charges +1 and −1 cross 3.16 eV above the valence-band top and 0.49 eV below the conduction-band bottom, so the donor level is at least that deep. The charge of −1 may not be stable at all, since the state at a charge of 0 may lie lower.", "Counting from the valence-band top, the study from r²SCAN's energies, in the same gap, has (+1/0) at 2.82 eV; (0/−1) unsettled at 3.48 eV. That study's energy at a charge of 0 isn't plain r²SCAN's, whose self-interaction tends to spread a carrier. The trapped electron's energy is taken from its orbital, as calculated in the same structure without that carrier. Not all of that study's levels are settled.", "At a charge of +1, it has 5 H at 2.20 to 2.62 Å and 2 Na at 2.63 Å, and 2 Na atoms have moved 0.8 Å away from it. At a charge of −1, it has 4 H at 2.03 to 2.30 Å, and one H atom has moved 1.6 Å towards it.", "With self-interaction taken out, the study in r²SCAN traps an electron 0.83 eV from the conduction-band bottom, at a charge of 0. Methods can differ by half an eV or more on such a carrier, even on one structure.", "At a charge of −1 the defect has more electrons than its kind usually holds. The extra electrons may be trapped on the host's atoms beside it, and no run shows whether they would be lower if trapped far away.", "These further numbers aren't settled. A state at a charge of 0 isn't counted, since a carrier is bound less than in r²SCAN with its self-interaction taken out. If it is counted, then by HSE06's own states, at +1, 0 and −1, the metastable (+1/0) lies 0.30 eV below the conduction-band bottom.", "HSE06 often makes so wide a gap too narrow, by a few tenths of an eV or, in the widest, by over 2 eV, so levels may lie further from one edge or both than is given, and one just inside the true gap may be missed.", "The remaining notes are on the crystal's structure and ground state.", "Learned potentials relaxed some other structures of this formula and put them higher, and DFT didn't calculate them, so one may still be lower."], "on_the_method": {"known_error": "This sort of defect wasn't checked systematically, but donors' levels deeper than 0.1 eV were 0.3 eV from measured ones on average, and anion vacancies' 0.5 eV."}}, "run_times": {"this_property": ["Our DFT code, r²SCAN single point (24 atoms, 30 k-points): 9 s on 4 vCPUs (Intel Xeon).", "Our DFT code, HSE06 single point with band energies (24 atoms, 30 k-points, bands at 2 k-points): 54 s on 16 vCPUs (AMD EPYC).", "Our DFT code, r²SCAN single point with band energies (24 atoms, 108 k-points, bands at 4 k-points): 18 s on 4 vCPUs (Intel Xeon).", "Our DFT code, r²SCAN DFPT Γ-point phonons, permittivity and Born charges with their ground state (24 atoms, 81 k-points, further k-points of its own for the field's response): 84 s on 16 vCPUs (Intel Xeon).", "pydefect, finite-size charge corrections, 14 runs: 2 to 4 s each on 4 vCPUs (AMD EPYC), summing to 34 s.", "Its runs, timed or not, include those on the perfect crystal, and the semilocal search for the defect's structures."]}}